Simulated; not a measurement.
{"title": "A matched pair for the selective deposition of Ru: RuO₄, with tBuCOOH as the inhibitor, on TiN(100) and on Si₃N₄", "precursor": "RuO₄ [ruthenium tetroxide]", "inhibitor": "tBuCOOH [pivalic acid]", "co-reactant": "H₂ [hydrogen]", "series": ["Selective deposition: RuO₄ [ruthenium tetroxide], after each inhibitor, on two surfaces. The first is bare TiN(100), and the second is amorphous Si₃N₄ with 4.3 NH₂ and 4.3 NH per nm²"], "method": "Plane-wave PAW DFT, on periodic slabs. Learned potentials quenched any glass and proposed the poses and paths, and r²SCAN+rVV10 refined the lowest, so it gives the structures, bond lengths and charges. The other functionals' energies are single points on those structures, with hybrids only where the slab has a gap. A lower pose or path may exist, and only a few sorts of first reaction were searched. On a layer those were up to three sorts at what is left of the surface, and one attack on the inhibitor.", "known_errors": "Such calculations failed our test of whether they predict a measured selectivity. A kinetic rule, which we fixed beforehand, turned their energies into a call of growth on one surface, on the other, or with no selectivity. It was right for 22 of 50 published cases (44%), where always saying “no selectivity” is right for 25. Of the 25 selective cases it got 6 and had 3 backwards, and it called 9 of the other 25 selective. Where all the functionals agreed it was right for 19 of 38. On 24 further cases it got 11, as does that same guess. This tests the slabs, the energies and that rule together, and says nothing of any one energy's accuracy. The simpler comparisons of rates that are given here weren't tested themselves, and neither they nor the methods' agreement should be read as a forecast of whether or where a film grows. Each surface is one small, ideal patch, which is taken to stay as it is. A rate is that of the most reactive site that was found, however scarce, so a face with few such sites can seem as reactive as one with many. Steps, grain boundaries, dirt, later reactions, the precursor's decomposition in the gas and the growth of nuclei are left out, so a ratio of first steps' rates isn't a film's selectivity. This method's transition states missed our check against measurements: r²SCAN+rVV10 put 18 of 19, mostly of small molecules on silicon and metals, lower against the gas than experiments do, and was off by 0.38 eV on average (76% of their mean size, or 3.7 decades in a rate at 250 °C), and rev-vdW-DF2 by 0.30 eV (59%). A second check judged r²SCAN+rVV10's mean errors by pass marks that we fixed beforehand. Its measurements are mostly of small molecules, and its desorptions mostly of weakly bound ones, near 200 K. The 55 free-energy barriers to desorption from metals were 22% off, mostly too high, which passes, but is no better than guessing one value for all (rev-vdW-DF2 was 30% off, mostly too low, and misses). Without Au and Ag r²SCAN+rVV10's error is 32%, which would miss. The 31 on bare oxides and graphite were 18% off, which passes (rev-vdW-DF2 was 29% off, and misses). The 20 prefactors of desorption were 1.5 decades off, mostly too high, which only just passes, but is no better than guessing one value for all. The 16 free-energy barriers to a first reaction on metals were 26% off, mostly too low, which misses (rev-vdW-DF2 was 26% off, mostly too low, and misses). The 14 free-energy barriers to a layer's decomposition on metals were 51% off, mostly too high, which misses, and is no better than guessing one value for all (rev-vdW-DF2 was 50% off, and misses). The worst was four times too high, in a perfect layer that left its fragments no free site, and 3 more layers gave no value. The 10 chances that a precursor reacts at a collision were 4.2 decades off, too high in 8, which misses, and is no better than guessing one value for all (rev-vdW-DF2 was 4.0 decades off, too high in 8, and misses). About half of those references are our estimates from the dose that saturates a face, whereas the calculation is for its best site. The 12 chances that H₂ or CH₄ reacts at a collision with a metal were 1.6 decades off, too high in 12, which passes (rev-vdW-DF2 was 1.0 decades off, too high in 10, and passes). The 43 full layers' densities were 27% off, which misses. On metals the outcome was right for 42 of 43 molecules that react on heating, and 18 of 27 that leave whole, which misses. Another 5 of its slowest cases hadn't ended. No rate was checked for a precursor of Mo, Ru or Hf, on a native oxide, or for any precursor on a layer. The Si₃N₄ slab isn't in its lowest form. The values here count from the slab as it was prepared, unless they say otherwise.", "definitions": "Energies are electronic ones, in eV, with no zero-point term. A binding energy, a top and a reaction energy count from the surface and the molecule apart, and are negative where they lie lower. A reaction's top is its highest saddle, or what stands in for one, and its products may lie higher still. Its barrier is that top above the whole molecule's bound state, as it's given. No barrier was searched between that state and the gas or a path's start, so the desorption barrier is taken as the binding's size. A reaction's values are those of the site where its path was followed, and its product may lie lower at another. A table of the fastest reaction's rates takes each method's own fastest at each temperature. But on a layer each reaction's way in from the gas was followed too, and gives the top where it's the harder step. A layer's loss counts from the intact layer, with any co-reactant apart. It's that of one of the better-held molecules, so a weaker one may go sooner, and the last ones later. A method that has no value for it is given r²SCAN+rVV10's in the fates. Those and the uptakes are a freshly dosed layer's, before any co-reactant. A star marks what is bound to the surface, and ·H a molecule or ligand that has taken up a hydrogen.", "rates": {"about": "Rates are by transition-state theory, from each named method's energies on r²SCAN+rVV10's structures, with a value for each temperature. The spread is the range of the methods' logarithms. rev-vdW-DF2 and optB88-vdW are close kin, so their agreement shows little. Gases are ideal, with their translation, rigid rotation, symmetry number and spin. Calculated vibrations are r²SCAN+rVV10's harmonic ones, of the whole molecule and of the surface's light atoms that it engages. A small imaginary one counts as real, and any under 50 cm⁻¹ is raised to that. Vibrations from the clean face are r²SCAN+rVV10's harmonic ones for the same sort of state without the inhibitor, so they leave out any entropy that crowding takes. Estimated vibrations come from a rule of ours, which turns a gas's rigid motions into soft vibrations and is fitted to calculated ones, so their prefactors are only typical ones. On 919 calculated states, most of them outside that fit, it misses the free energy's thermal part by 12% on average (about 13-fold in a rate at 280 °C), and by far more with bulky ligands, so it's shifted to match a like calculated state where there is one. Every site is taken to cover 0.2 nm², to match the calculated one, to ignore its neighbours and to trap each molecule that strikes it while it's empty. Desorption follows from that by detailed balance. “At once” marks a constant over kT/h, about 10¹³ s⁻¹, where this theory fails and no spread is given. A reaction's rate is how fast an unreacted site is converted for good, if that were its only reaction. A product can fall back until its by-product leaves, or until a further step uses it up, which is assumed to take a second. Only the time that a site spends unreacted is counted, so a rate can exceed that step's. A reaction with no barrier, whose product lies below the bound molecule, is taken straight from the gas, with no wait as that molecule, so its rate is an upper limit. A layer's group that leaves as a molecule counts as lost only once it's in the gas. An H atom that splits off an arriving molecule on a metal is assumed not to return. The rate includes the wait for a molecule, so it can't exceed the collisions, and methods that all reach that limit may still differ on the barrier. Tunnelling, other conformers and a weakly bound molecule's free gliding are left out, so the spread isn't the whole error. These are single steps on an ideal face, and not rates of growth.", "celsius": [150, 250, 350], "pressures_Pa": {"precursor": 10, "inhibitor": 100, "co-reactant": 100}}, "surfaces": {"TiN(100)": {"is": "bare TiN(100)", "work_function_eV": {"r²SCAN+rVV10": 2.79}}, "Si₃N₄": {"is": "amorphous Si₃N₄ with 4.3 NH₂ and 4.3 NH per nm²", "note": "This is one patch of 1.2 nm² of one glass, whose sites differ from each other and from other patches'. Its top has tetrahedra that share an edge, which may be unusually reactive.", "slab's_band_edges_from_the_vacuum_eV": {"r²SCAN+rVV10": {"highest_filled": -4.53, "lowest_empty": -0.76}, "HSE06-D3(BJ)": {"highest_filled": -5.15, "lowest_empty": -0.75}}}}, "precursor_on_the_clean_surfaces": {"TiN(100)": {"cell": "1.16 nm², 104 atoms before the gas, 3×3 k-points and 540 eV", "doubts": ["Some of these results are doubtful; see the notes after them."], "whole_molecule": {"held_by": "4 bonds between its O and the face's Ti and 1 bond between its Ru and the face's N", "shortest_distances_Å": {"its O to the face's Ti": 1.73, "its Ru to the face's N": 1.98}, "its_most_stretched_bond": "Ru–O, by 22%", "bader_charge_of_the_bound_molecule_e": -2.63, "binding_energy_eV": {"r²SCAN+rVV10": -8.75, "rev-vdW-DF2": -7.29, "optB88-vdW": -7.72, "spread": "1.46 eV (17%)"}, "vibrations": "calculated", "desorption": {"log10_rate_constant_per_second": {"r²SCAN+rVV10": [-85.8, -66.1, -52.7], "rev-vdW-DF2": [-68.4, -51.9, -40.8], "optB88-vdW": [-73.5, -56.1, -44.3], "spread": [17.4, 14.2, 11.9]}}}, "fastest_reaction_by_r²SCAN+rVV10_at_250_C": {"equation": "RuO₄ → RuO₂* + O* + O*, in which further bonds part too", "doubts": ["Some of these results are doubtful; see the notes after them."], "sort": "scission of its Ru–O bond", "lengths_at_its_top_Å": {"Ru–O, parting": 2.93}, "bader_charge_of_the_gas's_atoms_at_its_end_e": -3.13, "reaction_energy_eV": {"r²SCAN+rVV10": -7.85, "rev-vdW-DF2": -6.43, "optB88-vdW": -6.95, "spread": "1.42 eV (18%)"}, "vibrations": "calculated", "notes_on_the_results": {"doubts": ["By r²SCAN+rVV10 at 250 °C its product mostly falls back, so its rate rests on the assumed further step, and would be higher if that is quicker.", "One of its bonds parts where no saddle was located, so its saddle is that of another stage.", "Bonds other than its own changed too, and the energies include that."]}}, "notes_on_the_results": {"doubts": ["The bound molecule has a bond far longer than in the gas (Ru–O, by 22%), so it's only loosely called whole."]}}, "Si₃N₄": {"cell": "1.16 nm², 105 atoms before the gas, 1×1 k-points and 540 eV", "doubts": ["Some of these results are doubtful; see the notes after them."], "whole_molecule": {"held_by": "2 bonds between its O and the face's Si and 2 bonds between its Ru and the face's N", "shortest_distances_Å": {"its O to the face's Si": 1.71, "its Ru to the face's N": 2.25}, "its_most_stretched_bond": "Ru–O, by 12%", "bader_charge_of_the_bound_molecule_e": -1.37, "binding_energy_eV": {"r²SCAN+rVV10": -1.02, "rev-vdW-DF2": -0.7, "optB88-vdW": -0.89, "HSE06-D3(BJ)": -0.78, "spread": "0.32 eV (31%)"}, "vibrations": "calculated", "desorption": {"log10_rate_constant_per_second": {"r²SCAN+rVV10": [6.9, 9.0, 10.4], "rev-vdW-DF2": [10.8, 12.2, 13.1], "optB88-vdW": [8.5, 10.3, 11.5], "HSE06-D3(BJ)": [9.8, 11.4, 12.4], "spread": [3.9, 3.2, 2.7]}}}, "fastest_reaction_by_r²SCAN+rVV10_at_250_C": {"equation": "RuO₄ → RuO₄*, with new covalent bonds", "doubts": ["Some of these results are doubtful; see the notes after them."], "sort": "a reaction in which the face's Si–N bond parts", "lengths_at_its_top_Å": {"Si–N, parting": 2.58, "O–N, forming": 2.94, "O–Si, forming": 3.66}, "bader_charge_of_the_gas's_atoms_at_its_end_e": -1.26, "reaction_energy_eV": {"r²SCAN+rVV10": -1.44, "rev-vdW-DF2": -0.91, "optB88-vdW": -1.12, "HSE06-D3(BJ)": -1.99, "spread": "1.08 eV (75%)"}, "vibrations": "calculated and estimated", "notes_on_the_results": {"doubts": ["Its top has no imaginary vibration among the atoms that were moved, so it's very flat, or needs more of the face to move.", "Its reaction energy is that of a lower form of the product, to which no way was calculated."]}}, "other_reactions": [{"equation": "N–H* + RuO₄ → N–RuO₃(OH)*", "doubts": ["Some of these results are doubtful; see the notes after them."], "r²SCAN+rVV10": {"reaction_energy_eV": -0.33}, "notes_on_the_results": {"doubts": ["At 250 °C its product mostly falls back.", "The total spin changes on its way, and that crossing wasn't calculated.", "A path with a saddle 0.94 eV lower was passed over, for its poorer product or its other stages."]}}], "notes_on_the_results": {"doubts": ["In r²SCAN+rVV10 both the bound molecule and the face have gained spin, so an electron has probably moved between them, and the binding includes that.", "D3's coefficients for Ru switch near these structures, by a step of about 0.11 eV for each such atom, so HSE06-D3(BJ)'s values are less sure.", "The program warned of the electronic state or energy of the bound molecule (changed order)."]}}}, "inhibitor_on_the_clean_surfaces": {"TiN(100)": {"cell": "1.16 nm², 104 atoms before the gas, 3×3 k-points and 540 eV", "whole_molecule": {"held_by": "1 bond between its O and the face's Ti and 1 hydrogen bond between its H and the face's N", "shortest_distances_Å": {"its O to the face's Ti": 2.18, "its H to the face's N": 1.53}, "its_most_stretched_bond": "O–H, by 11%", "bader_charge_of_the_bound_molecule_e": -0.13, "binding_energy_eV": {"r²SCAN+rVV10": -1.33, "rev-vdW-DF2": -1.13, "optB88-vdW": -1.25, "spread": "0.20 eV (15%)"}, "vibrations": "calculated", "desorption": {"log10_prefactor_per_second_at_250_C": 17.8, "log10_rate_constant_per_second": {"r²SCAN+rVV10": [2.2, 5.2, 7.2], "rev-vdW-DF2": [4.7, 7.2, 8.9], "optB88-vdW": [3.2, 6.0, 7.9], "spread": [2.5, 2.0, 1.7]}}}, "fastest_reaction_by_r²SCAN+rVV10_at_250_C": {"equation": "tBuCOOH → O₂CtBu* + H*, by O–H scission, with the H going to the face's N", "doubts": ["Some of these results are doubtful; see the notes after them."], "sort": "scission of its O–H bond at the face's N", "bader_charge_of_the_gas's_atoms_at_its_end_e": -0.39, "vibrations": "calculated", "notes_on_the_results": {"doubts": ["No barrier was found on the path to its product, so its rate is an upper limit."]}}}, "Si₃N₄": {"cell": "1.16 nm², 105 atoms before the gas, 1×1 k-points and 540 eV", "whole_molecule": {"held_by": "1 hydrogen bond between its H and the face's N and 2 hydrogen bonds between its O and the face's H", "shortest_distances_Å": {"its H to the face's N": 1.59, "its O to the face's H": 1.98}, "its_most_stretched_bond": "O–H, by 8%", "bader_charge_of_the_bound_molecule_e": -0.09, "binding_energy_eV": {"r²SCAN+rVV10": -1.08, "rev-vdW-DF2": -0.99, "optB88-vdW": -1.14, "HSE06-D3(BJ)": -1.09, "ωB97M-V": -1.02, "spread": "0.15 eV (14%)"}, "vibrations": "calculated", "desorption": {"log10_prefactor_per_second_at_250_C": 17.9, "log10_rate_constant_per_second": {"r²SCAN+rVV10": [5.8, 8.1, 9.7], "rev-vdW-DF2": [6.8, 8.9, 10.4], "optB88-vdW": [5.1, 7.5, 9.2], "HSE06-D3(BJ)": [5.6, 8.0, 9.6], "ωB97M-V": [6.5, 8.7, 10.1], "spread": [1.7, 1.4, 1.2]}}}, "fastest_reaction_by_r²SCAN+rVV10_at_250_C": {"equation": "NH₂* + tBuCOOH → O₂CtBu* + NH₃", "sort": "condensation of its O–H with the face's N–H group", "lengths_at_its_top_Å": {"O–H, parting": 2.84, "H–N, forming": 1.02, "Si–O, forming": 1.76}, "reaction_energy_with_the_by_product_in_the_gas_eV": {"r²SCAN+rVV10": -0.66, "rev-vdW-DF2": -0.59, "optB88-vdW": -0.74, "HSE06-D3(BJ)": -0.66, "ωB97M-V": -0.71, "spread": "0.15 eV (23%)"}, "the_same_with_the_product_settled_to_a_lower_form_which_the_rates_do_not_use_eV": {"r²SCAN+rVV10": -0.81, "rev-vdW-DF2": -0.72, "optB88-vdW": -0.88, "HSE06-D3(BJ)": -0.81, "ωB97M-V": -0.85, "spread": "0.16 eV (20%)"}, "desorption_barrier_of_the_by_product_eV": {"r²SCAN+rVV10": 0.42, "rev-vdW-DF2": 0.35, "optB88-vdW": 0.4, "HSE06-D3(BJ)": 0.42, "ωB97M-V": 0.41, "spread": "0.07 eV (17%)"}, "vibrations": "calculated", "log10_prefactor_per_second_at_250_C": 13.1}, "other_reactions": [{"equation": "tBuCOOH → O₂CtBu* + H*, by O–H scission, opening one of the face's Si–N bonds", "notes_on_the_results": {"doubts": ["At 250 °C its product mostly falls back."]}}]}}, "inhibitor_layers": {"TiN(100)": {"form": "a layer of C₅H₉O₂ from tBuCOOH, held by O–Ti bonds (tBuCOOH → C₅H₉O₂* + ½ H₂)", "doubts": ["Some of these results are doubtful; see the notes after them."], "molecules_in_the_cell": 7, "molecules_per_nm2": 3.9, "height_Å": 5.8, "bonds_to_the_face": {"O–Ti": {"for_each_molecule": 2.0, "mean_Å": 2.08}}, "share_of_the_face_hidden_from_above": 0.96, "widest_opening_from_above_Å": 1.2, "widest_opening_with_one_missing_Å": 2.0, "energy_of_adding_the_first_eV": {"r²SCAN+rVV10": -2.63, "rev-vdW-DF2": -2.32, "optB88-vdW": -2.52, "spread": "0.31 eV (12%)"}, "loss_by_heat": {"equation": "C₅H₉O₂* → C₅H₉O* + O*", "doubts": ["An acid's layer on a metal may also decompose by C–H scission, which wasn't searched, and so may go far sooner than this.", "Some of these results are doubtful; see the notes after them."], "reaction_energy_eV": {"r²SCAN+rVV10": 1.86, "rev-vdW-DF2": 1.93, "optB88-vdW": 1.79, "spread": "0.14 eV (8%)"}, "vibrations": "calculated and estimated", "log10_rate_of_crossing_its_top_per_molecule_per_second": {"rev-vdW-DF2": [-2.7], "optB88-vdW": [-9.0, -4.7, -1.8]}, "notes_on_the_results": {"doubts": ["By r²SCAN+rVV10 at 250 °C its product mostly falls back, so its rate of crossing is an upper limit on its decomposing by this path.", "In C₅H₉O₂* → C₅H₉O* + O* nothing was followed to the gas. Its products lie where the path ended, which may be far above their lowest places. So the molecule may decompose nearly as fast as it crosses that top.", "The layer is crowded, in that its weakest molecule gains 1.5 eV less than a lone one in r²SCAN+rVV10. Any one molecule's loss can relieve that, so a fast loss may only thin the layer."]}}, "loss_by_H₂": {"equation": "C₅H₉O₂* + H₂ → tBuCOOH + H*", "doubts": ["Some of these results are doubtful; see the notes after them."], "reaction_energy_with_the_by_product_in_the_gas_eV": {"r²SCAN+rVV10": 2.22, "rev-vdW-DF2": 1.97, "optB88-vdW": 2.3, "spread": "0.33 eV (15%)"}, "vibrations": "calculated", "log10_rate_per_molecule_per_second": {"r²SCAN+rVV10": [-17.7, -13.5, -10.8], "rev-vdW-DF2": [-17.9, -13.8, -11.0], "optB88-vdW": [-18.5, -14.2, -11.3], "spread": [0.8, 0.7, 0.5]}, "notes_on_the_results": {"doubts": ["A stretch of its way has no located saddle, and a higher one may lie there.", "The layer is crowded, in that its weakest molecule gains 1.5 eV less than a lone one in r²SCAN+rVV10. Any one molecule's loss can relieve that, so a fast loss may only thin the layer."]}}, "notes_on_the_results": {"doubts": ["The program warned of the cell with 1 molecule (density in vacuum).", "The program warned of the cell with 2 molecules (density in vacuum).", "The program warned of the cell with 3 molecules (density in vacuum).", "The program warned of the cell with 4 molecules (density in vacuum).", "The program warned of the cell with 5 molecules (density in vacuum).", "The program warned of the cell with 6 molecules (density in vacuum).", "The program warned of the cell with 7 molecules (density in vacuum).", "The program warned of the cell with 8 molecules (density in vacuum).", "The program warned of the layer with a hole (density in vacuum)."]}}, "Si₃N₄": {"form": "a layer of C₅H₉O₂ from tBuCOOH, held by O–Si bonds, in place of some of the face's NH₂ (tBuCOOH + NH₂* → C₅H₉O₂* + NH₃)", "molecules_in_the_cell": 4, "molecules_per_nm2": 3.4, "height_Å": 4.2, "bonds_to_the_face": {"O–Si": {"for_each_molecule": 1.0, "mean_Å": 1.69}}, "hydrogen_bonds": {"the face's N–H to its O": {"for_each_molecule": 0.5, "mean_Å": 2.23}}, "share_of_the_face_hidden_from_above": 0.94, "widest_opening_from_above_Å": 0.9, "widest_opening_with_one_missing_Å": 4.2, "face's_protons_left_in_the_cell": {"N–H": 7}, "energy_of_adding_the_first_eV": {"r²SCAN+rVV10": -0.86, "rev-vdW-DF2": -0.8, "optB88-vdW": -0.97, "HSE06-D3(BJ)": -0.87, "ωB97M-V": -0.93, "spread": "0.17 eV (20%)"}, "loss_by_heat": {"equation": "C₅H₉O₂* + H* → tBuCOOH", "doubts": ["Some of these results are doubtful; see the notes after them."], "reaction_energy_with_the_by_product_in_the_gas_eV": {"r²SCAN+rVV10": 3.91, "rev-vdW-DF2": 3.59, "optB88-vdW": 3.92, "HSE06-D3(BJ)": 3.92, "ωB97M-V": 4.08, "spread": "0.49 eV (13%)"}, "vibrations": "calculated", "log10_rate_per_molecule_per_second": {"r²SCAN+rVV10": [-26.4, -17.7, -12.0], "rev-vdW-DF2": [-22.6, -14.9, -10.0], "optB88-vdW": [-26.6, -17.9, -12.0], "HSE06-D3(BJ)": [-26.6, -17.9, -12.2], "ωB97M-V": [-28.5, -19.4, -13.2], "spread": [5.9, 4.5, 3.2]}, "notes_on_the_results": {"doubts": ["One of its bonds parts where no saddle was located, so its saddle is that of another stage.", "The layer is crowded, in that its weakest molecule gains 0.5 eV less than a lone one in r²SCAN+rVV10. Any one molecule's loss can relieve that, so a fast loss may only thin the layer."]}}, "loss_by_H₂": {"equation": "C₅H₉O₂* + H₂ → tBuCOOH + H*", "doubts": ["Some of these results are doubtful; see the notes after them."], "reaction_energy_with_the_by_product_in_the_gas_eV": {"r²SCAN+rVV10": 1.18, "rev-vdW-DF2": 1.03, "optB88-vdW": 1.32, "HSE06-D3(BJ)": 1.04, "ωB97M-V": 1.27, "spread": "0.29 eV (25%)"}, "vibrations": "calculated", "log10_rate_per_molecule_per_second": {"r²SCAN+rVV10": [-19.5, -15.2, -12.3], "rev-vdW-DF2": [-19.2, -15.0, -12.1], "optB88-vdW": [-19.9, -15.5, -12.6], "HSE06-D3(BJ)": [-19.8, -15.5, -12.5], "ωB97M-V": [-21.6, -17.0, -13.8], "spread": [2.4, 2.0, 1.7]}, "notes_on_the_results": {"doubts": ["This is of H₂'s binding. No bound state of the whole molecule was found.", "The layer is crowded, in that its weakest molecule gains 0.5 eV less than a lone one in r²SCAN+rVV10. Any one molecule's loss can relieve that, so a fast loss may only thin the layer."]}}}}, "precursor_on_a_full_layer": {"TiN(100)": {"doubts": ["Some of these results are doubtful; see the notes after them."], "whole_molecule": {"held_by": "the charge that it has traded with the surface, with no bond or hydrogen bond, going by distances", "shortest_distances_Å": {"its O to an inhibitor's H": 2.37}, "height_of_its_Ru_above_the_undisturbed_layer's_highest_heavy_atom_Å": 2.5, "bader_charge_of_the_bound_molecule_e": -0.56, "binding_energy_eV": {"r²SCAN+rVV10": -1.09, "rev-vdW-DF2": -0.89}, "vibrations": "estimated", "desorption": {"log10_prefactor_per_second_at_250_C": 15.4, "log10_rate_constant_per_second": {"r²SCAN+rVV10": [3.7, 6.0, 7.5], "rev-vdW-DF2": [6.1, 7.9, 9.1], "optB88-vdW": [4.2, 6.3, 7.8], "spread": [2.4, 1.9, 1.6]}}}, "other_reactions": [{"equation": "[C₅H₈O₂]H* + RuO₄ → [C₅H₈O₂]ORuO₂(OH)*, where the inhibitor's group is in square brackets", "doubts": ["Some of these results are doubtful; see the notes after them."], "notes_on_the_results": {"doubts": ["Its saddle wasn't followed down to the reactants and the products.", "The search met a form of the layer that lies 0.20 eV below the one that it was given, and its energies count from that."]}}], "notes_on_the_results": {"doubts": ["The bound precursor is partly or wholly an ion, with no bond to the face or the layer. Such ions repel, so this binding holds only for about one to a cell, and doesn't show that they would fill the sites. No hybrid checked that transfer of charge, which semilocal functionals tend to overstate.", "The search met a form of the layer that lies 0.20 eV below the one that it was given, and its energies count from that."]}}, "Si₃N₄": {"cell": "1.16 nm², with 157 atoms in the slab and its layer, 1×1 k-points and a cutoff of 540 eV", "not_searched": ["The clean face's reaction N–H* + RuO₄ → N–RuO₃(OH)* wasn't searched here."], "whole_molecule": {"held_by": "no bond or hydrogen bond, going by distances", "shortest_distances_Å": {"its Ru to an inhibitor's H": 3.11}, "height_of_its_Ru_above_the_undisturbed_layer's_highest_heavy_atom_Å": 1.7, "bader_charge_of_the_bound_molecule_e": -0.13, "binding_energy_eV": {"r²SCAN+rVV10": -0.35, "rev-vdW-DF2": -0.3, "optB88-vdW": -0.43, "HSE06-D3(BJ)": -0.3, "spread": "0.13 eV (37%)"}, "vibrations": "estimated", "desorption": {"log10_rate_constant_per_second": {"r²SCAN+rVV10": [12.6, "at once", "at once"], "rev-vdW-DF2": ["at once", "at once", "at once"], "optB88-vdW": [11.6, 12.4, 12.9], "HSE06-D3(BJ)": ["at once", "at once", "at once"]}}}, "fastest_reaction_by_r²SCAN+rVV10_at_250_C": {"equation": "[C₅H₈O₂]H* + RuO₄ → [C₅H₈O₂]ORuO₂(OH)*, where the inhibitor's group is in square brackets", "doubts": ["Some of these results are doubtful; see the notes after them."], "sort": "an attack at a C–H bond of the inhibitor's, whose carbon is bonded to C", "lengths_at_its_top_Å": {"C–H, parting": 1.5, "H–O, forming": 1.11, "C–O, forming": 2.26}, "vibrations": "calculated and estimated", "log10_prefactor_per_second_at_250_C": 12.1, "notes_on_the_results": {"doubts": ["Its saddle wasn't followed down to the reactants and the products."]}}}}, "precursor_on_a_layer_with_one_molecule_missing": {"TiN(100)": {"not_searched": ["No further reaction was searched, since in the learned potential the precursor reacts freely with the face itself.", "The products of scission of its Ru–O bond didn't keep their bonds as DFT relaxed them."], "whole_molecule": {"held_by": "bonding of its O to the face's Ti", "shortest_distances_Å": {"its O to the face's Ti": 1.78}, "height_of_its_Ru_above_the_undisturbed_layer's_highest_heavy_atom_Å": -1.5, "bader_charge_of_the_bound_molecule_e": -1.67, "binding_energy_eV": {"r²SCAN+rVV10": -4.73, "rev-vdW-DF2": -3.55, "optB88-vdW": -3.98, "spread": "1.18 eV (25%)"}, "vibrations": "estimated", "desorption": {"log10_prefactor_per_second_at_250_C": 17.8, "log10_rate_constant_per_second": {"r²SCAN+rVV10": [-38.2, -27.5, -20.2], "rev-vdW-DF2": [-24.2, -16.2, -10.8], "optB88-vdW": [-29.3, -20.3, -14.2], "spread": [14.0, 11.3, 9.4]}}}, "fastest_reaction_by_r²SCAN+rVV10_at_250_C": {"equation": "RuO₄ → its products* (Ru–O parted)", "doubts": ["Some of these results are doubtful; see the notes after them."], "sort": "the reaction of a pose as DFT relaxed it", "reaction_energy_eV": {"r²SCAN+rVV10": -8.24, "rev-vdW-DF2": -6.69, "optB88-vdW": -7.18, "spread": "1.55 eV (19%)"}, "vibrations": "estimated", "notes_on_the_results": {"doubts": ["No barrier was found on the path to its product, so its rate is an upper limit.", "That nothing hinders its way from the gas is the learned potential's finding alone."]}}}, "Si₃N₄": {"cell": "1.16 nm², with 144 atoms in the slab and its layer, 1×1 k-points and a cutoff of 540 eV", "not_searched": ["The clean face's reaction N–H* + RuO₄ → N–RuO₃(OH)* wasn't searched here."], "whole_molecule": {"held_by": "no bond or hydrogen bond, going by distances", "shortest_distances_Å": {"its Ru to an inhibitor's O": 3.01}, "height_of_its_Ru_above_the_undisturbed_layer's_highest_heavy_atom_Å": -1.7, "bader_charge_of_the_bound_molecule_e": -0.18, "binding_energy_eV": {"r²SCAN+rVV10": -0.75, "rev-vdW-DF2": -0.59, "optB88-vdW": -0.82, "HSE06-D3(BJ)": -0.68, "spread": "0.23 eV (31%)"}, "vibrations": "estimated", "desorption": {"log10_prefactor_per_second_at_250_C": 15.4, "log10_rate_constant_per_second": {"r²SCAN+rVV10": [7.8, 9.3, 10.2], "rev-vdW-DF2": [9.7, 10.8, 11.5], "optB88-vdW": [6.9, 8.6, 9.6], "HSE06-D3(BJ)": [8.6, 9.9, 10.8], "spread": [2.8, 2.2, 1.9]}}}, "fastest_reaction_by_r²SCAN+rVV10_at_250_C": {"equation": "[C₅H₈O₂]H* + RuO₄ → [C₅H₈O₂]ORuO₂(OH)*, where the inhibitor's group is in square brackets", "doubts": ["Some of these results are doubtful; see the notes after them."], "sort": "an attack at a C–H bond of the inhibitor's, whose carbon is bonded to C", "lengths_at_its_top_Å": {"C–H, parting": 1.45, "H–O, forming": 1.13, "C–O, forming": 2.36}, "reaction_energy_eV": {"r²SCAN+rVV10": -1.39, "rev-vdW-DF2": -0.96, "optB88-vdW": -1.16, "HSE06-D3(BJ)": -2.09, "spread": "1.13 eV (81%)"}, "vibrations": "calculated and estimated", "log10_prefactor_per_second_at_250_C": 11.7, "notes_on_the_results": {"doubts": ["Its saddle wasn't followed down to the reactants and the products."]}}}}, "comparison": {"about": "These are calculated steps on ideal slabs, and no forecast of whether or where a film grows, even where the methods agree. A rule that we built on such steps called 22 of 50 published cases of selective deposition rightly (44%), where always saying “no selectivity” gets 25. What follows comes from the same states as the rates above. The precursor's uptake is how often an empty site gains it for at least a second. Where the bound molecule stays that long, every collision is assumed to count, less any that a calculated saddle before that state turns back. Otherwise it's the collisions times the chance of its likeliest reaction that leaves its central atom there. It has a range where a product can fall back or carry that atom off, or where the whole molecule, if it ignored its neighbours, would fill most sites but leaves within a second, as the further step that uses that state up takes a second or no time. Where r²SCAN+rVV10 has a by-product leave within that second, its calculated exit is the further step, and gives no range. By our own criterion the inhibitor stays where a lone molecule takes the layer's form within 100 s at 100 Pa, and then can't return to the gas within a second. A form that loses an H to a metal, or an acidic one to a bare metallic nitride's N or a metal's adsorbed O (whose hop to the metal is assumed), stays instead unless it's over 0.2 eV uphill in free energy, with that H adsorbed or gone as H₂ at 0.1 Pa, and always where we lack the H's energy. The layer is then taken to be complete, unless heat removes one of its molecules, or takes one over the top of a scission on a metal (other than a β hydrogen's), within a second, which may only thin it, and the precursor then has no rate. Nor has it where a form that wouldn't last crosses such a top, or loses one of two fragments other than H, sooner than it returns to the gas. Otherwise, where no form stays the surface is taken to be clean, though a few molecules may still break there, and where only another form does, whose layer wasn't calculated, the precursor has no rate. A layer is full by our own cut-off on what a further molecule gains, and a missing molecule's site is as it was before the inhibitor came. Further bonds, cross-links and reactions of a molecule's leftover ligands are left out, and only a few sorts of loss were searched. A form that has given off a by-product is assumed not to return, though on a hydroxylated oxide it might, by taking a neighbouring OH's proton.", "the_inhibitor's_fate": {"TiN(100)": {"note": "These leave out a possible way of decomposing, which wasn't searched.", "r²SCAN+rVV10": ["stays", "stays", "stays"], "rev-vdW-DF2": ["stays", "stays but may not fill its layer", "stays but may not fill its layer"], "optB88-vdW": ["stays", "stays", "stays"]}, "Si₃N₄": {"r²SCAN+rVV10": ["stays", "stays", "stays"], "rev-vdW-DF2": ["stays", "stays", "stays"], "optB88-vdW": ["stays", "stays", "stays"], "HSE06-D3(BJ)": ["stays", "stays", "stays"], "ωB97M-V": ["stays", "stays", "stays"]}}, "log10_of_the_precursor's_uptake_on_TiN(100)_over_that_on_Si₃N₄": {"without the inhibitor": {"r²SCAN+rVV10": ["7.5 to 10.4", "6.9 to 9.2", "6.4 to 8.4"], "rev-vdW-DF2": [9.5, 9.0, "7.8 to 10.1"], "optB88-vdW": [7.9, 7.3, "6.7 to 8.4"], "spread": [2.5, 2.1, 1.7]}}, "at_250_C": {"the inhibitor": "By r²SCAN+rVV10, on TiN(100) the inhibitor stays, and on Si₃N₄ it stays. On TiN(100) the layer may decompose far sooner than calculated, by a scission that wasn't searched.", "without the inhibitor": "By r²SCAN+rVV10, on TiN(100) the precursor binds by 8.8 eV and stays, and is assumed to be taken up at every collision, which is an upper limit, as any barrier on its way in is left out. On TiN(100) its bound state already has a bond far longer than in the gas, and so is partly reacted. On Si₃N₄ the precursor is taken up by reacting (RuO₄ → RuO₄*, with new covalent bonds), at about 10^-5 s⁻¹, or at about 10^-3 s⁻¹ if the product of another path (N–H* + RuO₄ → N–RuO₃(OH)*), which can fall back, is used up at once. Its calculated uptake is at least tenfold faster on TiN(100) by all 3 methods."}}, "run_times": {"about": "Measured hours of all the calculations that this pair draws on, most of which other records share. A card is a GPU.", "programs": ["dft", "dft", "PET-MAD-S 1.6.0", "dft-python", "simple-dftd3 1.7"], "r²SCAN+rVV10": {"core_hours": 2681.17}, "rev-vdW-DF2": {"core_hours": 137.98}, "optB88-vdW": {"core_hours": 175.3}, "HSE06-D3(BJ)": {"core_hours": 4.48, "card_hours": 0.25}, "ωB97M-V": {"core_hours": 22.98, "card_hours": 0.2}, "searches, and other runs": {"core_hours": 1173.69, "card_hours": 0.28}}}